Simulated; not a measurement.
{"formula": "Li2PmYS4", "space_group": "P2/m", "property": "relaxed structure and formation energy", "method": {"name": "r²SCAN", "program": "our DFT code", "known_error": "On compounds of trivalent lanthanides with 4f in the core in our tests, it missed measured volumes by 1.5% and five formation enthalpies by 0.1 eV per atom on average. Its competing phases and elements may have used any of our builds. Put on one zero, their energies agreed within 0.13 meV per atom in nine of ten, but about one magnetic run in fifty ended in another state."}, "notes": ["A learned potential took the relaxation's first steps, and DFT finished it. No distortion of lower symmetry was looked for, except any that an order of spins or orbitals brings, so the crystal may be unstable against one.", "The hull is built from a list of measured and predicted phases of these elements, in the same method. Most of those were relaxed by a learned potential and then loosely by DFT, which in a few left the potential's cell as it was.", "The density takes Pm's mass number as 145.", "A label such as Li1 counts that element's sites, in the structure's order.", "Our list of phases has no other structure of this formula, so none was compared.", "Pm is calculated as trivalent, with its 4f electrons held in the core, so their moment and levels are left out. Its PAW file is pslibrary's, regenerated with an added f projector that was set by agreement with VASP.", "Holding 4f in the core leaves false steps in formation energy from one lanthanide to the next. The energy above the hull mostly cancels these steps. A frozen 4f shell overstates the lanthanides' contraction. In our r²SCAN tests against measured cells, insulators' volumes were typically 2% too large with Pr or Nd and 1 to 2% too small with Dy to Tm, against 0.5% too large with Y, La or Lu.", "Promethium has no stable isotope, so this crystal is radioactive.", "The gap in r²SCAN is usually too narrow, but the 4f levels that are left out, above all Pr's and Tb's, can really lie inside a wide gap, and make the real one narrower still."], "values": {"formation_energy_eV_per_atom": -2.088, "energy_above_hull_meV_per_atom": 6, "band_gap_eV": 2.22, "gap_is_direct": false, "least_direct_gap_eV": 2.24, "density_g_per_cm3": 3.69, "volume_Å3_per_atom": 21.12, "magnetic_order_without_4f_moments": "none", "dimensions_of_bonding": 3, "is_polar": false, "nearest_neighbours_Å": {"Li–S": 2.73, "Y–S": 2.74, "Pm–S": 2.8}, "neighbours": {"Li1": "6 S (4 at 2.78 and 2 at 2.79 Å) [LiS₆ octahedron, angles 87 to 93°]", "Li2": "6 S at 2.73 Å [LiS₆ octahedron, angles 87 to 93°]", "Pm": "6 S at 2.80 Å [PmS₆ octahedron]", "Y": "6 S (2 at 2.74 and 4 at 2.75 Å) [YS₆ octahedron]", "S1": "3 Li (2 at 2.73 and 1 at 2.79 Å), 1 Y at 2.74 Å and 2 Pm at 2.80 Å", "S2": "3 Li (1 at 2.73 and 2 at 2.78 Å), 2 Y at 2.75 Å and 1 Pm at 2.80 Å"}, "shortest_distances_of_other_pairs_Å": {"Li–Pm": 3.85, "Li–Y": 3.85, "Li–Li": 3.97, "Pm–Pm": 3.97, "Y–Y": 3.97, "Pm–Y": 3.97}, "lowest_mixture_of_other_formulas": [{"formula": "LiYS2", "space_group": "R-3m", "share_of_atoms": 0.5, "formation_energy_eV_per_atom": -2.123, "structure_is_from": "the Materials Project"}, {"formula": "Pm2S3", "space_group": "Pnma", "share_of_atoms": 0.312, "formation_energy_eV_per_atom": -2.397, "structure_is_by_analogy": true}, {"formula": "Li2S", "space_group": "Fm-3m", "share_of_atoms": 0.188, "formation_energy_eV_per_atom": -1.511, "structure_is_from": "the Materials Project"}], "energy_above_that_mixture_meV_per_atom": 6}, "structure": {"cell": {"a": 6.605, "b": 3.967, "c": 6.875, "beta": 110.31}, "sites": [["Li", "1a", 0, 0, 0], ["Li", "1f", 0, 0.5, 0.5], ["Pm", "1e", 0.5, 0.5, 0], ["Y", "1g", 0.5, 0, 0.5], ["S", "2m", 0.2463, 0, 0.7423], ["S", "2n", 0.2492, 0.5, 0.2558]], "relaxed_in": "r²SCAN", "before_relaxation": {"source": "a calculated one from the Alexandria database", "space_group": "P2/m", "cell": {"a": 6.602, "b": 3.974, "c": 6.882, "beta": 110.3}, "sites": [["Li", "1a", 0, 0, 0], ["Li", "1f", 0, 0.5, 0.5], ["Pm", "1e", 0.5, 0.5, 0], ["Y", "1g", 0.5, 0, 0.5], ["S", "2m", 0.2456, 0, 0.7428], ["S", "2n", 0.248, 0.5, 0.2551]]}}, "notes_on_the_results": {"notes": ["Through its 6 S, Li1 shares edges with 6 Li, 4 Pm and 2 Y, and corners with 6 Y. Through its 6 S, Li2 shares edges with 6 Li, 2 Pm and 4 Y, and corners with 6 Pm. Through its 6 S, Pm shares edges with 6 Li, 2 Pm and 4 Y, and corners with 6 Li. Through its 6 S, Y shares edges with 6 Li, 4 Pm and 2 Y, and corners with 6 Li.", "The formation energy is relative to bcc Li, double hcp Pm, hcp Y (ferromagnetic in r²SCAN, unlike the real metal; the moments lower that metal by about 40 meV per Y atom) and orthorhombic S₈.", "No moments survive from a start with parallel spins.", "The band gap is indirect, from Γ to the zone-boundary point k = (0.5, 0.5, −0.5). The least direct gap lies at Γ. Here k is in the reciprocal axes of the conventional cell."]}, "run_times": {"relaxation_and_ground_state": ["The learned potential PET-OMat, first guess at the structure, which DFT may not use (8 atoms): 11 s on 4 vCPUs (AMD EPYC).", "Our DFT code, r²SCAN single point (8 atoms, 54 k-points, spin-polarised): 10 s on 4 vCPUs (Intel Xeon).", "Our DFT code, r²SCAN relaxation, 2 runs (8 atoms, 54 k-points): 8 s (3 steps) and 21 s (6 steps) on 4 vCPUs (Intel Xeon).", "Our DFT code, r²SCAN relaxation (8 atoms, 240 k-points, 4 steps): 11 s on 16 vCPUs (Intel Xeon).", "Our DFT code, r²SCAN single point with band energies, 2 runs (8 atoms, 54 k-points): 7 s (bands at 19 k-points) and 17 s (bands at 121 k-points) on 4 vCPUs (Intel Xeon).", "Together these used 7.9 vCPU-minutes."]}}